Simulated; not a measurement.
{"formula": "Tl3Pr2TmTe6", "space_group": "C2/m", "property": "relaxed structure and formation energy", "method": {"name": "r²SCAN+rVV10", "program": "our DFT code"}, "notes": ["A learned potential took the relaxation's first steps, and DFT finished it. No distortion of lower symmetry was looked for, except any that an order of spins or orbitals brings, so the crystal may be unstable against one.", "The values with spin–orbit coupling rest on a further run, with no atom moved. All the others leave it out. In our tests on six compounds, our DFT code and VASP differed by 0.01 eV per atom on average in the coupling's effect on the formation energy.", "The hull is built from a list of measured and predicted phases of these elements, in the same method. Most of those were relaxed by a learned potential and then loosely by DFT, which in a few left the potential's cell as it was.", "A label such as Tl1 counts that element's sites, in the structure's order.", "The formation energy is relative to hcp Tl, double hcp Pr, hcp Tm (taken without spin, though weak 5d moments would lower that metal by about 25 meV per atom in r²SCAN with 4f frozen) and trigonal Te.", "Our list of phases has no other structure of this formula, so none was compared.", "Pr and Tm are calculated as trivalent, with their 4f electrons held in the core, so those moments and levels are left out. Their PAW files are pslibrary's, regenerated with an added f projector that was set by agreement with VASP.", "Holding 4f in the core leaves false steps in formation energy from one lanthanide to the next. The energy above the hull mostly cancels these steps. A frozen 4f shell overstates the lanthanides' contraction. In our r²SCAN tests against measured cells, insulators' volumes were typically 2% too large with Pr or Nd and 1 to 2% too small with Dy to Tm, against 0.5% too large with Y, La or Lu. Tm's empty 4f level may really lie below the conduction band, and narrow the gap.", "Without spin–orbit coupling, a narrow gap in r²SCAN+rVV10 of a compound of Sb, Te, Hg or Tl can be too wide as well as too narrow.", "With spin–orbit coupling a gap in r²SCAN+rVV10 is usually too narrow, so it needn't be nearer the real one than the gap without.", "Its values with spin–orbit coupling are our DFT code's without it, plus the changes that VASP finds in r²SCAN, since our DFT code can't add it with our PAW files that hold 4f electrons in the core."], "structure": {"cell": {"a": 7.789, "b": 13.484, "c": 8.479, "beta": 107.82}, "sites": [["Tl", "2a", 0, 0, 0], ["Tl", "4g", 0, 0.3291, 0], ["Pr", "4h", 0, 0.166, 0.5], ["Tm", "2d", 0, 0.5, 0.5], ["Te", "4i", 0.2541, 0, 0.7234], ["Te", "8j", 0.2332, 0.3397, 0.7193]], "relaxed_in": "r²SCAN+rVV10", "before_relaxation": {"source": "a calculated one from the Alexandria database", "space_group": "C2/m", "cell": {"a": 7.862, "b": 13.614, "c": 8.588, "beta": 107.77}, "sites": [["Tl", "2a", 0, 0, 0], ["Tl", "4g", 0, 0.3297, 0], ["Pr", "4h", 0, 0.1661, 0.5], ["Tm", "2d", 0, 0.5, 0.5], ["Te", "4i", 0.2524, 0, 0.72], ["Te", "8j", 0.2328, 0.3393, 0.7168]]}}, "values": {"formation_energy_eV_per_atom": -1.234, "energy_above_hull_meV_per_atom": 5, "band_gap_eV": 0.72, "gap_is_direct": false, "least_direct_gap_eV": 1.39, "density_g_per_cm3": 7.17, "volume_Å3_per_atom": 35.33, "magnetic_order_without_4f_moments": "none", "formation_energy_with_spin_orbit_eV_per_atom": -1.196, "band_gap_with_spin_orbit_eV": 0.6, "least_direct_gap_with_spin_orbit_eV": 1.2, "dimensions_of_bonding": 3, "is_polar": false, "nearest_neighbours_Å": {"Tm–Te": 3.06, "Pr–Te": 3.19, "Tl–Te": 3.41}, "neighbours": {"Tl1": "6 Te (4 at 3.41 and 2 at 3.50 Å) [TlTe₆ octahedron, angles 79 to 101°]", "Tl2": "6 Te (2 at 3.41, 2 at 3.43 and 2 at 3.48 Å) [TlTe₆ octahedron, angles 78 to 100°]", "Pr": "6 Te (4 at 3.19 and 2 at 3.20 Å) [PrTe₆ octahedron, angles 86 to 92°]", "Tm": "6 Te (4 at 3.06 and 2 at 3.08 Å) [TmTe₆ octahedron]", "Te1": "1 Tm at 3.08 Å, 2 Pr at 3.20 Å and 3 Tl (2 at 3.43 and 1 at 3.50 Å)", "Te2": "1 Tm at 3.06 Å, 2 Pr at 3.19 Å and 3 Tl (2 at 3.41 and 1 at 3.48 Å)"}, "lowest_mixture_of_other_formulas": [{"formula": "TlPrTe2", "space_group": "R-3m", "share_of_atoms": 0.667, "formation_energy_eV_per_atom": -1.254, "structure_is_from": "the Materials Project"}, {"formula": "TlTmTe2", "space_group": "R-3m", "share_of_atoms": 0.333, "formation_energy_eV_per_atom": -1.208, "structure_is_from": "the Materials Project"}], "energy_above_that_mixture_meV_per_atom": 5}, "notes_on_the_results": {"notes": ["Through its 6 Te, each Tl shares edges with 6 Tl, 4 Pr and 2 Tm, and corners with 4 Pr and 2 Tm. Through its 6 Te, Pr shares edges with 6 Tl, 3 Pr and 3 Tm, and corners with 6 Tl. Through its 6 Te, Tm shares edges with 6 Tl and 6 Pr, and corners with 6 Tl.", "No moments survive from a start with parallel spins.", "The band gap is indirect, from the zone-boundary point k = (0, 0, 0.5) to a point near k = (0.67, 0, −0.5). The least direct gap lies at the zone-boundary point k = (0, 0, 0.5). Here k is in the reciprocal axes of the conventional cell.", "In VASP's r²SCAN, the gap with spin–orbit coupling is 0.64 eV, against 0.76 eV without it. Its band edges weren't searched for again with spin–orbit coupling, so its gap with that may be too wide."], "on_the_method": {"known_error": "On compounds with a large volume per atom in our tests, it missed measured formation enthalpies by 0.06 eV per atom and volumes by 1.7% on average. Its competing phases and elements may have used any of our builds. Put on one zero, their energies agreed within 0.13 meV per atom in nine of ten, but about one magnetic run in fifty ended in another state."}}, "run_times": {"relaxation_and_ground_state": ["The learned potential PET-OMat, first guess at the structure, which DFT may not use (12 atoms): 6 s on 4 vCPUs (Intel Xeon).", "Our DFT code, r²SCAN+rVV10 single point (12 atoms, 3×3×3 k-mesh, spin-polarised): 41 s on 4 vCPUs (Intel Xeon).", "Our DFT code, r²SCAN+rVV10 relaxation, 2 runs (12 atoms): 14 s (3×3×3 k-mesh, 5 steps) and 18 s (100 k-points, 2 steps) on 16 vCPUs (Intel Xeon).", "Our DFT code, r²SCAN+rVV10 single point with band energies, 3 runs (12 atoms, 63 k-points): from 8 s (bands at 11 k-points) to 20 s (bands at 31 k-points) on 16 vCPUs, summing to 40 s."]}}